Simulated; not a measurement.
{"series": "Splitting the dimer of M(NH2)5, in the gas", "what_changes": "the central atom, M", "about": "These values are gathered from the members' own records, and the series may have further members that aren't given here. A pair of members is compared in the methods that have both. The methods disagree on it if two put it in opposite orders, each by more than any stated margin, and it's otherwise too close to tell if one is within that margin. Signs are counted likewise. A percentage is null where the mean size is within the margin. Agreement between methods doesn't show that they're right.", "quantities": [{"quantity": "the reaction's enthalpy at 298 K, in kJ/mol", "methods_and_checks": ["Single points, in Gaussian bases, on PBE0-D3(BJ) structures, with shared vibrational and spin–orbit terms. CCSD(T) is in a triple-zeta basis, with MP2's correction to quadruple zeta. A member may never have been made. The check that follows covers only the members that are marked as within it. On 20 measured enthalpies of splitting dimers (halides of Li, Na, K, Al, Ga, In, Sn and Fe, and Al2Me6), ωB97M-V is off by a mean of 5 kJ/mol (3.1%), and passes the marks that were set beforehand."], "members": [{"member": "Nb(NH2)5", "note": "The dimer is bridged by 2 NH2.", "ωB97M-V": 121.2, "PBE0-D3(BJ)": 115.1, "r²SCAN-D4": 113.9, "ωB97M(2)": 132.1, "CCSD(T)": 137.7}, {"member": "Ta(NH2)5", "note": "The dimer is bridged by 2 NH2.", "ωB97M-V": 135.4, "PBE0-D3(BJ)": 125.9, "r²SCAN-D4": 122.4, "ωB97M(2)": 146.7, "CCSD(T)": 148.6}, {"member": "Mo(NH2)5", "note": "The dimer is bridged by 2 NH2. In ωB97M-V, [Mo(NH2)5]2 is a mixture of spins (⟨S²⟩ is 1.02, against 0.00 for a pure singlet), and its energy isn't corrected for that. In ωB97M-V the triplet of [Mo(NH2)5]2 is only 0 kJ/mol higher, which is too little to be sure of its spin. ", "ωB97M-V": 47.2, "PBE0-D3(BJ)": 54.3, "r²SCAN-D4": 53.0, "ωB97M(2)": 64.6}, {"member": "W(NH2)5", "note": "The dimer is bridged by 2 NH2. In ωB97M-V, [W(NH2)5]2 is a mixture of spins (⟨S²⟩ is 1.01, against 0.00 for a pure singlet), and its energy isn't corrected for that. In ωB97M-V the triplet of [W(NH2)5]2 is only 1 kJ/mol higher, which is too little to be sure of its spin. ", "ωB97M-V": 63.2, "PBE0-D3(BJ)": 64.6, "r²SCAN-D4": 59.7, "ωB97M(2)": 75.8}], "agreement": {"margin": 4.0, "all methods": {"on_each_member's_sign": {"agree": 4, "disagree": 0}, "on_each_pair's_order": {"agree": 6, "disagree": 0}}, "PBE0-D3(BJ) against ωB97M-V": {"on_each_member's_sign": {"agree": 4, "disagree": 0}, "on_each_pair's_order": {"agree": 6, "disagree": 0}, "mean_difference": -1.78, "mean_absolute_difference_as_percent_of_the_mean_size": 6.6, "mean_absolute_difference_in_changes_between_members_as_percent_of_their_mean_size": 17.8}, "r²SCAN-D4 against ωB97M-V": {"on_each_member's_sign": {"agree": 4, "disagree": 0}, "on_each_pair's_order": {"agree": 6, "disagree": 0}, "mean_difference": -4.5, "mean_absolute_difference_as_percent_of_the_mean_size": 8.1, "mean_absolute_difference_in_changes_between_members_as_percent_of_their_mean_size": 18.7}, "ωB97M(2) against ωB97M-V": {"on_each_member's_sign": {"agree": 4, "disagree": 0}, "on_each_pair's_order": {"agree": 6, "disagree": 0}, "mean_difference": 13.0, "mean_absolute_difference_as_percent_of_the_mean_size": 14.2, "mean_absolute_difference_in_changes_between_members_as_percent_of_their_mean_size": 6.4}, "CCSD(T) against ωB97M-V": {"on_each_member's_sign": {"agree": 2, "disagree": 0}, "on_each_pair's_order": {"agree": 1, "disagree": 0}, "mean_difference": 14.8, "mean_absolute_difference_as_percent_of_the_mean_size": 11.6, "mean_absolute_difference_in_changes_between_members_as_percent_of_their_mean_size": 23.2}}}]}